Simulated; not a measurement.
{"formula": "Ga4AlSb5", "space_group": "R3m", "property": "point defect", "of": {"defect": "Mg on Ga's site", "site": ["Ga", "3a", 0, 0, 0.2004]}, "method": {"name": "HSE06 supercell at one k-point, with the atoms held where r²SCAN+rVV10 left them after a search in PBEsol, and corrected for its size", "program": "VASP 6.6.1, with our DFT code for the band gap and the permittivities, and pydefect 0.10.1 for the correction", "known_error": "Only two deep acceptors' levels were checked, which were 0.06 and 0.13 eV deeper than measured."}, "notes": ["Only the nearest neighbours are listed, so longer bonds may be left out.", "A shallow level's depth isn't the hybrid's own, since the model takes its mass and permittivity from the study in r²SCAN.", "The remaining notes are on the crystal's structure and ground state.", "Without spin–orbit coupling, a narrow gap in r²SCAN+rVV10 of a compound of Sb, Te, Hg or Tl can be too wide as well as too narrow.", "With spin–orbit coupling a gap in r²SCAN+rVV10 is usually too narrow, so it needn't be nearer the real one than the gap without."], "structure": {"cell": {"a": 4.325, "c": 52.961}, "sites": [["Ga", "3a", 0, 0, 0], ["Ga", "3a", 0, 0, 0.2004], ["Ga", "3a", 0, 0, 0.3998], ["Ga", "3a", 0, 0, 0.6002], ["Al", "3a", 0, 0, 0.8], ["Sb", "3a", 0, 0, 0.0499], ["Sb", "3a", 0, 0, 0.2503], ["Sb", "3a", 0, 0, 0.4498], ["Sb", "3a", 0, 0, 0.6501], ["Sb", "3a", 0, 0, 0.8504]], "relaxed_in": "r²SCAN+rVV10", "starting_structure": "a guess, made by putting other elements into another crystal's structure, and relaxing or resizing it with learned potentials"}, "values": {"host_band_gap_eV": 0.96, "stable_charges": [0, -1], "transition_levels": [{"charges": "0/-1", "above_valence_band_eV": 0.02, "below_conduction_band_eV": 0.94, "kind": "shallow acceptor"}]}, "ground_state": {"method": "r²SCAN+rVV10", "program": "our DFT code", "energy_above_hull_meV_per_atom": 1, "magnetic_order": "none"}, "notes_on_the_results": {"notes": ["Charges from +1 to −1 were calculated, in a supercell of 70 atoms whose images lie 11.4 Å apart. There, at one mean-value k-point, away from Γ, VASP relaxed ten defect structures with PBEsol, and then, with r²SCAN+rVV10, the best at each charge that the defect held. A relaxation stops, often at its first step in the second functional, once it is predicted to gain under 4 meV more in the first or 8 meV in the second, and that gain is counted. One that runs out of steps may have up to 50 meV left. The size correction (after Kumagai and Oba) uses a static permittivity of 15.0 to 15.2 by axis. Of three sites it is on the one that is lowest at a charge of −1, by 0.03 and 0.03 eV in PBEsol. Its other charges were started only there, and on another site its levels may differ. Of the four sites that Ga has, only three were calculated.", "VASP then ran HSE06 on two of the defect's structures and on the perfect cell, with the atoms held. Those are the states that were stable in r²SCAN or might become so, and the hybrid hasn't tested any other charge. The valence-band top is the perfect cell's highest level, moved by r²SCAN's step from its k-point to the true top, and the gap of 1.0 eV is HSE06's by our DFT code. These values leave out spin–orbit coupling, which narrows the ground state's gap by 0.21 eV.", "As the Fermi level rises through the gap, the defect's charge goes from 0 to −1. (0/−1) is shallow: no deeper state of its hole was found, and a hydrogen-like model with a calculated band mass of 0.31 free-electron masses binds it by roughly 0.019 eV. No positive state was found to be stable in the gap.", "Counting from the valence-band top, the study from r²SCAN+rVV10's energies, in the same gap, has (0/−1) shallow, about 0.019 eV from the valence-band top by a hydrogen-like model.", "At a charge of −1, it has 4 Sb at 2.73 Å, where Ga had 4 Sb at 2.65 Å."]}, "run_times": {"this_property": ["Our DFT code, r²SCAN single point, 2 runs (10 atoms): 9 s (49 k-points) and 15 s (169 k-points) on 4 vCPUs (AMD EPYC).", "Our DFT code, r²SCAN single point with band energies, 3 runs (10 atoms, 100 k-points): from 14 s (bands at 7 k-points) to 27 s (bands at 55 k-points) on 4 vCPUs (AMD EPYC), summing to 57 s.", "Our DFT code, HSE06 single point with band energies (10 atoms, 64 k-points, bands at 2 k-points): 2.0 min on 16 vCPUs (AMD EPYC).", "Our DFT code, r²SCAN DFPT Γ-point phonons, permittivity and Born charges with their ground state (10 atoms, 169 k-points, further k-points of its own for the field's response): 4.4 min on 16 vCPUs (AMD EPYC).", "pydefect, finite-size charge corrections, 10 runs: 2 to 3 s each on 4 vCPUs (AMD EPYC), summing to 25 s.", "Its runs, timed or not, include those on the perfect crystal, and the semilocal search for the defect's structures."]}}